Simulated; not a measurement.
{"formula": "Fe4RhIr", "space_group": "C2/m", "property": "magnetic ground state among collinear orders", "method": {"name": "r²SCAN", "program": "dft", "known_error": "On metals of V to Ni other than oxides and halides in our tests, it told rightly whether a magnet has a net moment or is an antiferromagnet in 82 of 96, made strong magnets' net moments 14% too large on average, and gave moments to 13 of 22 that have no magnetic order. Its competing phases and elements may have used any of our builds. Put on one zero, their energies agreed within 0.13 meV per atom in nine of ten, but about one magnetic run in fifty ended in another state."}, "notes": ["The moments are spins alone, and a site's is that within a sphere whose radius is about 0.4 of its atom's shortest bond.", "A label such as Fe1 counts that element's sites, in the structure's order.", "The values with spin–orbit coupling rest on a further run, with no atom moved and the spins started along c. All the others leave it out.", "Moments that are too large can reverse the polarisation's sign, as they do in iron.", "r²SCAN puts the magnetic metals Cr, Fe and Co too low in energy beside many of their compounds, so one that has been made can seem unstable, most of all where that element is among its competing phases.", "In our tests r²SCAN made most magnetic metals' net moments too large, a few by over half. A weak moment can be several times too large, and even a large one may not be real.", "The magnetic orders were compared without spin–orbit coupling, which is strong on Rh and Ir, and can change which is lowest."], "caution": "Some of these results are doubtful; see the notes after them.", "values": {"magnetic_order": "ferromagnetic", "kind_of_order_is_decided_in_this_method": true, "net_moment_μB_per_formula_unit": 14.01, "magnetisation_T": 2.11, "site_moments_μB": {"Fe1": 3.13, "Fe2": 3.15, "Rh": 1.06, "Ir": 0.88}, "spin_polarisation_at_fermi_level_percent": -49, "with_spin_orbit": {"sizes_of_spin_moments_μB": {"Fe": 3.13, "Rh": 1.06, "Ir": 0.85}, "net_spin_moment_μB_per_formula_unit": 13.95}, "without_it_on_the_same_k_points": {"sizes_of_spin_moments_μB": {"Fe": 3.14, "Rh": 1.06, "Ir": 0.87}, "net_spin_moment_μB_per_formula_unit": 14.0}, "list_of_orders": [{"order": "parallel spins", "energy_meV_per_magnetic_atom": 0}, {"order": "spins opposed in none of the Fe1–Fe1 pairs at 2.52 Å, none of the Fe2–Fe2 pairs at 2.52 Å and all of the Fe1–Fe2 pairs at 3.09 Å", "energy_meV_per_magnetic_atom": 129}, {"order": "spins opposed in none of the Fe1–Fe1 pairs at 2.52 Å, all of the Fe2–Fe2 pairs at 2.52 Å and none of the Fe1–Fe2 pairs at 3.09 Å", "energy_meV_per_magnetic_atom": 144}, {"order": "spins opposed in all of the Fe1–Fe1 pairs at 2.52 Å, none of the Fe2–Fe2 pairs at 2.52 Å and none of the Fe1–Fe2 pairs at 3.09 Å", "energy_meV_per_magnetic_atom": 170}]}, "structure": {"cell": {"a": 9.503, "b": 2.926, "c": 5.861, "beta": 107.96}, "sites": [["Fe", "4i", 0.3295, 0, 0.1639], ["Fe", "4i", 0.3291, 0, 0.6653], ["Rh", "2a", 0, 0, 0], ["Ir", "2c", 0, 0, 0.5]], "relaxed_in": "r²SCAN", "starting_structure": "a calculated one from the Alexandria database"}, "ground_state": {"method": "r²SCAN", "program": "dft", "energy_above_hull_meV_per_atom": 7}, "notes_on_the_results": {"notes": ["By their coarse meshes of k-points, the list's energies can be several meV off.", "The polarisation is averaged over about 0.1 eV, and is negative since it favours the minority spin.", "This is the lowest state found from 27 collinear starts. The list's distances and energies, per Fe, are from rougher runs with fewer k-points, on the structure relaxed from parallel spins. With the two compared states relaxed and with the full k-points, the best other state lies 125 meV per Fe higher. The list leaves out further states, from +208 up."]}}